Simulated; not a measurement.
{"formula": "HgBeSe2", "space_group": "Pna2_1", "property": "dielectric response", "method": {"name": "r²SCAN perturbation theory, at 0 K", "program": "dft", "known_error": "In our tests against measurements, in r²SCAN, electronic permittivities of main-group and closed-shell compounds were typically 4% too high (65 crystals), and static ones under 20 were 4% off (85, mostly measured at room temperature)."}, "notes": ["In our tests on crystals that have gaps under 1.5 eV and no Pb or Bi, the electronic permittivity was up to 40% off.", "The indices and the reflectance, at normal incidence, hold well below the gap and above the vibrations, and the polarisability is by Clausius and Mossotti's relation. A single permittivity is a mean over directions, and the single index and the reflectance follow from the mean electronic permittivity. The principal indices are listed lowest first, and the birefringence is their spread.", "Tensors have x along a and y in the plane of a and b, and a Born tensor is that of the atom at its site's listed position, with a row for each direction of the field. An element's sites are numbered in the structure's order.", "The listed frequencies are harmonic, at Γ and transverse, with each degenerate set given once. Stability away from Γ wasn't calculated.", "The static permittivity is for a cell that keeps its shape, so it leaves out any part from a piezoelectric strain.", "The values leave out spin–orbit coupling.", "The remaining notes are on the crystal's structure and ground state.", "The gap in r²SCAN is typically 20 to 30% too narrow, by our tests.", "With spin–orbit coupling a gap in r²SCAN is usually too narrow, so it needn't be nearer the real one than the gap without."], "caution": "Some of these results are doubtful; see the notes after them.", "values": {"static_permittivity": 14.0, "electronic_permittivity": 7.69, "ionic_permittivity": 6.26, "refractive_index": 2.77, "principal_refractive_indices": [2.682, 2.807, 2.83], "birefringence": 0.148, "reflectance_below_the_gap": 0.221, "electronic_polarisability_Å3_per_formula_unit": 14.8, "static_permittivity_tensor": [[13.3, 0, 0], [0, 13.9, 0], [0, 0, 14.6]], "electronic_permittivity_tensor": [[7.19, 0, 0], [0, 8.01, 0], [0, 0, 7.88]], "born_charges_e": [{"site": "Hg", "mean": 2.6, "tensor": [[2.45, -0.22, 0.14], [0.2, 2.64, 0.21], [-0.12, -0.25, 2.7]]}, {"site": "Be", "mean": 1.75, "tensor": [[1.76, 0.25, -0.12], [-0.22, 1.66, -0.34], [0.14, 0.3, 1.84]]}, {"site": "Se1", "mean": -2.21, "tensor": [[-1.94, -0.1, -0.01], [-0.11, -2.16, -0.1], [-0.07, -0.19, -2.54]]}, {"site": "Se2", "mean": -2.14, "tensor": [[-2.27, 0.21, 0.04], [0.05, -2.14, 0.09], [0.05, 0.07, -2.0]]}], "infrared_active_frequencies_cm-1": [31, 35, 36, 45, 53, 53, 75, 87, 95, 109, 135, 152, 152, 157, 165, 165, 168, 175, 179, 182, 183, 188, 200, 203, 416, 429, 439, 443, 455, 455, 456, 487, 498], "permittivity_that_each_adds": [0.12, 0.1, 0.27, 0.33, 0.0, 0.06, 1.31, 1.15, 1.13, 0.13, 0.0, 0.01, 0.11, 0.0, 0.0, 0.07, 0.03, 0.0, 0.11, 0.15, 0.03, 0.0, 0.0, 0.01, 0.0, 0.22, 0.0, 0.16, 0.09, 0.1, 0.26, 0.22, 0.06], "other_optical_frequencies_cm-1": [31, 44, 54, 119, 133, 151, 175, 181, 187, 440, 450, 486], "highest_polar_longitudinal_frequency_cm-1": 511}, "structure": {"cell": {"a": 6.797, "b": 8.027, "c": 6.567}, "sites": [["Hg", "4a", 0.0879, 0.1249, 0], ["Be", "4a", 0.0712, 0.6256, 0.0068], ["Se", "4a", 0.0536, 0.5962, 0.6653], ["Se", "4a", 0.1103, 0.1527, 0.5978]], "relaxed_in": "r²SCAN", "starting_structure": "a calculated one from the Alexandria database"}, "ground_state": {"method": "r²SCAN", "program": "dft", "energy_above_hull_meV_per_atom": 30, "magnetic_order": "none"}, "notes_on_the_results": {"notes": ["The k-mesh may be coarse for the vibrations. It wasn't refined further, since a small error in their forces would change the static permittivity by under 4%.", "The least direct gap is only 1.44 eV in r²SCAN, whose gaps are usually too narrow, so the electronic permittivity and the figures that grow with it may be too large. In our tests r²SCAN's ε∞ was 7% above measurement in GaAs, but 29% in Cu₂O, whose band edge has d states.", "Of the 6.26 that the ions add to the mean permittivity, 1.31 comes from the vibration at 75 cm⁻¹ (kinetic energy 55% Se and 39% Hg), 1.15 from that at 87 cm⁻¹ (62% Se and 32% Hg) and 1.13 from that at 95 cm⁻¹ (53% Se and 42% Hg). The lowest vibration that adds 0.1 or more is at 31 cm⁻¹ (86% Hg and 14% Se), and adds 0.12. The polar vibrations' mean frequency, weighted by what each adds and taken over inverse squares, is 74 cm⁻¹.", "The lowest optical vibration's kinetic energy is 84% Hg and 15% Se, and the highest one's 96% Be."]}, "run_times": {"this_property": ["r²SCAN DFPT Γ-point phonons, permittivity and Born charges with their ground state (16 atoms, 72 k-points, further k-points of its own for the field's response): 3.0 min on 16 vCPUs (AMD EPYC)."]}}